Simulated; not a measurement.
{"formula": "Rb2AgSb", "space_group": "Cmcm", "property": "lattice thermal conductivity", "of": {"temperature_K": 300}, "method": {"name": "the phonons' Boltzmann equation with three-phonon, four-phonon and isotope scattering, and wave-like tunnelling between branches, on forces from r²SCAN+rVV10", "program": "The DFT code, phono3py 4.13 and FourPhonon 1.3, with our own scripts for the force constants", "known_error": "In our test of r²SCAN near 300 K on 7 crystals with such strongly damped phonons, it was typically a factor of 1.4 from the measured value, and mostly too low."}, "notes": ["The crystal is taken as perfectly ordered, and any mixing of its elements on one kind of site, as in a solid solution, would usually lower the conductivity, and greatly if their masses differ widely.", "The conductivity is a mean over directions, for the perfect lattice as it is at 0 K, whether or not that survives to this temperature.", "The force constants were fitted to the forces in 140 randomly displaced supercells, with Born charges found by perturbation theory with r²SCAN.", "The strongest bonds set the cubic forces' share, which says little of a loosely held atom.", "The carriers' medians are weighted by the heat that each mode carries, and that of the free path needn't be the product of the other two. These medians follow whichever modes still carry the heat, so more scattering can raise them.", "Branches are counted from the lowest at each wavevector.", "The phonons' mesh has 1,386 wavevectors, and a listed mode's share of the heat is that of all its equivalent wavevectors together. The modes nearest Γ also stand for the longer waves that the mesh misses, so their shares, and those of the lowest frequencies, depend on the mesh. The four-phonon rates are sampled at random, so the lifetime and share of a mode that is scattered mostly that way can be far off.", "Tunnelling between branches is in the conductivity, and is left out of the shares of the heat and of the medians.", "Wavevectors q are in the reciprocal axes of the conventional cell.", "The values leave out spin–orbit coupling.", "The remaining notes are on the crystal's structure and ground state.", "The gap in r²SCAN+rVV10 is typically 20 to 30% too narrow, by our tests."], "caution": "Some of these results are doubtful; see the notes after them.", "structure": {"cell": {"a": 10.888, "b": 8.404, "c": 6.443}, "sites": [["Rb", "8g", 0.17, 0.3505, 0.25], ["Ag", "4a", 0, 0, 0], ["Sb", "4c", 0, 0.7433, 0.25]], "relaxed_in": "r²SCAN+rVV10", "starting_structure": "a calculated one, made by putting other elements into a structure from the Materials Project or the Crystallography Open Database and relaxing it with the learned potential PET-OMat"}, "values": {"conductivity_W_per_m_K": 0.78, "conductivity_by_axis_W_per_m_K": {"a": 0.92, "b": 0.64, "c": 0.79}, "isotopically_pure_conductivity_W_per_m_K": 0.78, "conductivity_in_100_nm_grains_W_per_m_K": 0.64, "conductivity_by_axis_within_one_100_nm_grain_W_per_m_K": {"a": 0.75, "b": 0.51, "c": 0.66}, "frequency_below_which_heat_is_carried_in_100_nm_grains_cm-1": {"50%": 28, "90%": 82}, "percent_of_heat_by_the_lowest_three_branches_in_100_nm_grains": 68, "lattice_thermal_diffusivity_mm2_per_s": 0.7, "isochoric_heat_capacity_MJ_per_m3_K": 1.11, "heat_carriers": {"median_free_path_nm": 13, "median_speed_km_per_s": 1.6, "median_lifetime_ps": 7.7, "percent_of_heat_capacity_that_carries_half_the_heat": 1.4}, "frequency_below_which_heat_is_carried_cm-1": {"50%": 24, "90%": 77}, "percent_of_heat_by_frequency_cm-1": {"0 to 10": 12, "10 to 20": 28, "20 to 30": 24, "30 to 40": 10, "40 to 50": 3, "50 to 60": 5, "60 to 70": 4, "70 to 80": 5, "80 to 90": 4, "over 90": 5}, "percent_of_heat_by_branch": {"1": 23, "2": 28, "3": 24, "4": 1, "5": 1, "6": 1, "7 to 24": 22}, "modes_that_carry_the_most_heat": [{"branch": 2, "at": "q = (1/7, 1/9, 1/11)", "equivalent_wavevectors": 8, "frequency_cm-1": 13, "speed_km_per_s": 2.1, "lifetime_ps": 32, "percent_of_heat": 2.4}, {"branch": 3, "at": "q = (1/7, 0, 0)", "equivalent_wavevectors": 2, "frequency_cm-1": 13, "speed_km_per_s": 2.8, "lifetime_ps": 54, "percent_of_heat": 2.3}, {"branch": 3, "at": "q = (0, 1/9, 0)", "equivalent_wavevectors": 2, "frequency_cm-1": 12, "speed_km_per_s": 2.7, "lifetime_ps": 45, "percent_of_heat": 1.8}, {"branch": 2, "at": "q = (0, 0, 1/11)", "equivalent_wavevectors": 2, "frequency_cm-1": 9, "speed_km_per_s": 1.9, "lifetime_ps": 82, "percent_of_heat": 1.7}, {"branch": 3, "at": "q = (1/7, 1/9, 1/11)", "equivalent_wavevectors": 8, "frequency_cm-1": 20, "speed_km_per_s": 2.7, "lifetime_ps": 14, "percent_of_heat": 1.6}, {"branch": 2, "at": "q = (0, 1/9, 0)", "equivalent_wavevectors": 2, "frequency_cm-1": 8, "speed_km_per_s": 1.9, "lifetime_ps": 85, "percent_of_heat": 1.6}, {"branch": 1, "at": "q = (1/7, 1/9, 0)", "equivalent_wavevectors": 4, "frequency_cm-1": 10, "speed_km_per_s": 1.7, "lifetime_ps": 53, "percent_of_heat": 1.5}, {"branch": 3, "at": "q = (1/7, 0, 1/11)", "equivalent_wavevectors": 4, "frequency_cm-1": 15, "speed_km_per_s": 2.4, "lifetime_ps": 28, "percent_of_heat": 1.5}], "heat_capacity_weighted_anharmonic_linewidth_percent_of_frequency": 6.2, "that_linewidth_without_four_phonon_scattering_percent": 2.9, "cubic_forces_at_classical_thermal_displacements_percent_of_harmonic": 26, "four_phonon_percent_of_heat_carrying_phonons_scattering": 21, "tunnelling_percent_of_conductivity": 13}, "ground_state": {"method": "r²SCAN+rVV10", "program": "dft", "energy_above_hull_meV_per_atom": 0, "magnetic_order": "none"}, "notes_on_the_results": {"notes": ["The conductivity would be 35% higher without four-phonon scattering, and unchanged in the relaxation-time approximation.", "Our own correction for the longest sound waves, which phono3py's mesh samples poorly, gives 9% of the conductivity.", "The grains' walls are taken to scatter every phonon. The conductivity in grains includes 0.10 W/(m K) of tunnelling, which was calculated again with the walls' scattering added to the modes' widths. The values by axis within one grain include tunnelling.", "Tunnelling isn't calculated again for the mean values without four-phonon scattering and with one isotope of each element, but is held at 0.10 W/(m K).", "By the fitted force constants, the lowest optical mode at Γ is 44 cm⁻¹, with 77% of its kinetic energy on Ag and 17% on Sb; and the lowest mode of the waves that double the cell, at the zone-boundary point q = (1, 0, 0), is 18 cm⁻¹, with 68% of its kinetic energy on Rb and 32% on Sb. Under 40 cm⁻¹ the fit can be off by tens of cm⁻¹, and can hide a weak instability. A mode can be low because its atoms are heavy, so these shares needn't show which atom is held most loosely.", "At 300 K its phonons are strongly damped. Heat then also shifts their frequencies, which is left out, and can change the value by a third or more.", "A separate calculation of its harmonic spectrum, by frozen waves, found no imaginary mode at its own wavevectors."]}, "run_times": {"this_property": ["Drawing of randomly displaced supercells: 1 s on 4 vCPUs (Intel Xeon).", "r²SCAN+rVV10 single point, 112 runs: from 5 s (24 atoms, 12 k-points) to 39 s (40 atoms, 12 k-points) on 16 vCPUs, summing to 34 min.", "r²SCAN+rVV10 single point, 32 runs: from 27 s to 51 s (both of those: 24 atoms, 2×2×2 k-mesh) on 4 vCPUs (Intel Xeon), summing to 20 min.", "r²SCAN DFPT permittivity and Born charges with their ground state (8 atoms, 75 k-points, further k-points of its own for the field's response): 38 s on 16 vCPUs (Intel Xeon).", "phono3py and FourPhonon, phonon Boltzmann transport with three-phonon scattering and randomly sampled four-phonon processes, after a fit of force constants to given forces (8 atoms, 1,386 three-phonon q-points): 4.3 min on 16 vCPUs (Intel Xeon).", "Together these used 12 vCPU-hours."]}}